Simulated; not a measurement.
{"formula": "CoIr3", "space_group": "R-3m", "property": "Bader charges", "method": {"name": "r²SCAN, with Bader's analysis of the density", "program": "our DFT code", "known_error": "In our tests on over 100 crystals, our DFT code's and VASP's mean charges of an element differed by 0.01 e in the median, and by about 0.3 e at most, in perchlorates, where our DFT code's match a calculation with all the electrons."}, "notes": ["Sites are numbered by element in the order of the structure's list, and are given only where an element's atoms differ by 0.05 e or more.", "A Bader charge is not an oxidation state: in a salt it's usually smaller, and in an alloy it also counts how the atoms share the space.", "Our own script averages the atoms' charges, and gives any maximum of the density on a bond between two like atoms of a non-metal or metalloid to those atoms.", "Electrons between the atoms, as in an electride, count as an atom's unless the density has a maximum there.", "The values leave out spin–orbit coupling.", "The remaining notes are on the crystal's structure and ground state.", "r²SCAN puts the magnetic metals Cr, Fe and Co too low in energy beside many of their compounds, so one that has been made can seem unstable, most of all where that element is among its competing phases.", "r²SCAN can give a metal moments that are too large, or that the real one lacks, and can choose the wrong order."], "caution": "The crystal's structure or ground state is in some doubt; see the notes after the results.", "values": {"mean_charges_e": {"Co": 0.42, "Ir": -0.14}, "charges_of_unlike_sites_e": {"Ir1": 0.0, "Ir2": -0.21}, "mean_basin_volumes_Å3": {"Co": 10.2, "Ir": 14.6}}, "structure": {"cell": {"a": 2.689, "c": 25.881}, "sites": [["Co", "3a", 0, 0, 0], ["Ir", "3b", 0, 0, 0.5], ["Ir", "6c", 0, 0, 0.2534]], "relaxed_in": "r²SCAN", "starting_structure": "a calculated one from the Alexandria database"}, "ground_state": {"method": "r²SCAN", "program": "our DFT code", "energy_above_hull_meV_per_atom": 31, "magnetic_order": "ferromagnetic", "kind_of_order_is_decided_in_this_method": false}, "notes_on_the_results": {"notes": ["The remaining notes are on the crystal's structure and ground state.", "Another structure of this formula, one built by analogy with a form of NiIr₃, in space group I4/mmm, lies 29 meV per atom below the crystal.", "The magnetic order is undecided, since the lowest states are too close to rank with confidence."]}, "run_times": {"this_property": ["Our DFT code, r²SCAN single point with Bader charges (4 atoms, 5,400 k-points, spin-polarised): 41 s on 16 vCPUs (Intel Xeon)."]}}